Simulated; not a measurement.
{"film": "amorphous Ga–Zn oxide (Ga:Zn = 5:1)", "defect": "an oxygen vacancy", "method": "Plane-wave PAW DFT in VASP 6.6.1, with the potentials In_d, Ga_d_GW, Zn, O and H, at 450 eV, in a periodic amorphous cell of about 72 metal atoms, made self-consistent at the one k-point (¼, ¼, ¼). Each run begins with a rough one in PBEsol, which in a charged cell gives a BRMIX warning, as it starts from neutral atoms. Every run is a single point at a structure that r²SCAN relaxed in our DFT code, in a cell that a learned potential had quenched. A defect's structure is a minimum from a search about one site. It needn't be the lowest there, nor its charge the stable one. The cell has one defect for about 100 O, and a uniform background cancels any charge. Its O are matched to the perfect film's by the least movement, which also names any vacant site, and a distance from the defect is from the nearest of that site and its H. r²SCAN and LAK are meta-GGAs, and HSE06 is a screened hybrid. A quadrupole coupling, as NMR sees it, is C_Q = eQV_zz/h, where V_zz is the largest principal value in size of the electric field gradient at the nucleus, with the atoms at rest and no spin. η is that tensor's asymmetry, from 0 to 1, and near 1 the sign of C_Q means little. Q is 2.85783 for ²H, −25.58 for ¹⁷O, 772 for ¹¹⁵In, 107 for ⁷¹Ga and 122 for ⁶⁷Zn, in mb (Pyykkö, Mol. Phys. 116, 1328, 2018), the last good to 8%. The cores are frozen, so their polarisation is left out. The atoms described are any H, any hydroxyl's O, the nearest metal to any H on metal and, where electrons are trapped, the nearby metal or pair of metals whose spheres gain most s electrons in r²SCAN. Beside an H, those must also match the metals that hold the electrons in our DFT code. If that leaves no O or no metal, the most changed one is added, which is that within 4 Å whose 1s level the defect moves most, up or down. In, Ga and Zn count as bonded to O within 2.65, 2.35 and 2.5 Å, and to H within 2.45, 2.2 and 2.25, and H to O within 1.3.", "film's_making": "The film is modelled by 8 cubic, periodic and stoichiometric cells of 174 atoms, with no surface and no hydrogen of their own. A learned potential cooled each from a melt, at 10 K/ps from 1,900 to 700 K, at no pressure. r²SCAN relaxed the cells to zero pressure, though a cube keeps a shear stress of about 1 GPa, and aged them: it put a vacancy (neutral, and +2) or a proton at each O, or a hydride beside each metal atom, relaxed, undid that and relaxed again, and kept any form that was over 0.04 eV lower with no O–O or metal–metal bond. A wider search can still find lower ones. A sputtered or ALD film isn't made so, and its structure may differ.", "known_errors": "Against PySCF's r²SCAN with all electrons in 11 small molecules, the gradients at In, Ga and Zn were on average 10 to 12% too small with the usual potentials, and 2 to 4% with semicore ones, which free the next s and p shells. With either they were about 4% too small at O, and 3% too large at H. In four cells of amorphous InGaZnO₄, semicore potentials raised In's by 10%, Ga's by 9% and Zn's by 4%. No value here is corrected for that. In five defects' cells with the usual potentials, a cutoff of 600 eV or four k-points moved an element's in r²SCAN by under 1% on average. No larger cell was tried, and no second code has repeated a film.", "lab_check": "Against seven measured couplings of Zn, Ga and O in crystalline oxides and hydroxides, r²SCAN's median miss was 20%, which misses our bar of 15%, LAK's 20% and HSE06's 18%. r²SCAN's were 20 to 26% too small at three Ga, 43% at the one Zn, and up to 17% too large at three O. With semicore potentials, which we tried afterwards, its median miss was 18%. We found none at In or H, or in a film.", "series": "Quadrupole couplings: oxygen vacancies in amorphous Ga–Zn oxide (Ga:Zn = 5:1)", "cell": {"name": "cell 3, site 92", "atoms_with_no_defect": "Ga60 Zn12 O102", "side_Å": 12.83, "film's_density_g/cm³": 5.2}, "charge": "0", "metals_about_the_vacant_site_in_the_perfect_film": "Ga3", "atoms_within_4_Å_of_the_defect_or_described_below,_by_their_numbers_in_this_cell,_xyz_in_Å": "the vacant site: 0.00 0.00 0.00; Ga 40: -1.36 -0.14 0.67; Ga 48: 1.08 -1.15 0.80; Ga 33: -0.16 1.61 -1.78; O 159: 1.38 2.06 -0.76; O 73: -0.66 0.07 -2.62; O 83: -2.56 -0.79 -0.73; O 134: 2.87 -0.90 0.24; O 92: 1.12 -0.76 2.71; O 115: -1.73 -1.17 2.22; O 135: -2.54 1.26 1.18; O 112: 1.89 -0.11 -2.48; Zn 68: 2.91 0.78 -0.94; O 163: 1.03 -2.99 0.55; O 129: -1.63 2.68 -1.45; Ga 34: -2.37 -0.38 -2.56; O 89: 0.05 -2.90 -2.37; Ga 52: 1.29 -1.75 -3.08; Ga 14: -0.41 -1.33 3.54", "about_this_form": ["Ga 33 gains under 0.2 e of Bader charge in our DFT code's r²SCAN, or a tenth of the two trapped electrons, so it isn't counted as sharing them."], "nuclei": [{"nucleus": "¹⁷O of atom 159", "is": "the most changed O within 4 Å", "neighbours_(and_how_many_O_each_metal_has)": "Ga at 1.83 Å (4 O), Ga at 1.91 Å (4 O), Zn at 2.00 Å (5 O)", "from_the_defect_Å": 2.59, "in_the_perfect_film": "Ga at 1.79 Å (4 O), Zn at 1.94 Å (5 O), Ga at 1.97 Å (6 O)", "moved_from_there_Å": 0.22, "in_the_perfect_film_in_r²SCAN": {"C_Q_MHz": 5.62, "η": 0.61}, "C_Q_MHz": {"r²SCAN": 6.0, "LAK": 5.69, "HSE06": 6.13}, "η": {"r²SCAN": 0.64, "LAK": 0.68, "HSE06": 0.64}}, {"nucleus": "⁷¹Ga of atom 40", "is": "a metal with a share of the trapped electrons", "neighbours": "O at 1.90, 1.90 and 1.96 Å; nearest metal Ga at 2.64 Å", "from_the_defect_Å": 1.52, "in_the_perfect_film": "O at 1.82, 1.82, 1.86 and 1.88 Å; nearest metal Ga at 3.13 Å", "moved_from_there_Å": 0.36, "s_electrons_gained_in_r²SCAN": 0.1, "in_the_perfect_film_in_r²SCAN": {"C_Q_MHz": -20.5, "η": 0.52}, "C_Q_MHz": {"r²SCAN": -23.4, "LAK": -24.6, "HSE06": -24.7}, "η": {"r²SCAN": 0.45, "LAK": 0.42, "HSE06": 0.43}}, {"nucleus": "⁷¹Ga of atom 33", "is": "a metal that gains s electrons but holds little of the trapped ones", "neighbours": "O at 1.82, 1.85, 1.90 and 1.91 Å; nearest metal Ga at 2.80 Å", "from_the_defect_Å": 2.4, "in_the_perfect_film": "O at 1.97, 1.97, 1.99, 2.01, 2.06 and 2.20 Å; nearest metal Ga at 2.77 Å", "moved_from_there_Å": 0.49, "s_electrons_gained_in_r²SCAN": 0.08, "in_the_perfect_film_in_r²SCAN": {"C_Q_MHz": -8.1, "η": 0.79}, "C_Q_MHz": {"r²SCAN": 17.2, "LAK": 17.5, "HSE06": 18.2}, "η": {"r²SCAN": 0.96, "LAK": 0.93, "HSE06": 0.93}}], "other_atoms_within_4_Å": {"columns": "the atom (and its neighbours), its distance from the defect in Å, C_Q in MHz in the perfect film in r²SCAN, the same here in r²SCAN, LAK and HSE06, and η here in r²SCAN", "rows": ["Ga 48 (3 O, was 4 O) 1.77 12.5 16.1 16.6 16.7 0.87", "O 73 (Ga2, was Ga3) 2.70 5.88 5.80 5.44 5.95 0.73", "O 83 (Ga3) 2.78 6.24 5.97 5.59 6.18 0.12", "O 134 (Ga2Zn2) 3.02 -3.43 -3.97 -3.80 -4.07 0.82", "O 92 (Ga3) 3.03 6.13 5.86 5.50 6.08 0.05", "O 115 (Ga3) 3.04 5.89 5.52 5.17 5.72 0.27", "O 135 (Ga2Zn) 3.07 5.36 5.86 5.42 6.06 0.81", "O 112 (Ga2Zn, was Ga3Zn) 3.12 3.36 5.95 5.70 6.09 0.36", "Zn 68 (5 O) 3.16 -28.1 -24.4 -24.8 -25.5 0.87", "O 163 (GaZn2) 3.21 5.75 5.92 5.53 6.08 0.38", "O 129 (Ga2Zn) 3.46 6.12 5.79 5.42 5.97 0.46", "Ga 34 (4 O) 3.51 -22.5 -21.1 -21.1 -22.0 0.98", "O 89 (Ga2Zn) 3.75 6.05 6.35 5.94 6.55 0.67", "Ga 52 (4 O, was 5 O) 3.77 15.8 23.1 23.3 23.8 0.72", "Ga 14 (4 O) 3.81 -20.4 -19.4 -19.4 -20.3 0.13"]}, "run_times": ["r²SCAN ground state, with core levels and field gradients, in VASP, 2 runs (173 to 174 atoms): 633 to 659 s each on 16 vCPUs (Intel Xeon).", "LAK ground state, with core levels and field gradients, in VASP (173 atoms): 556 s on 16 vCPUs (Intel Xeon).", "HSE06 ground state, with core levels and field gradients, in VASP (173 atoms): 2,709 s on 16 vCPUs (AMD EPYC)."]}